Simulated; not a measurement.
{"formula": "Mg2MnRhAs2", "space_group": "Ibam", "property": "relaxed structure and formation energy", "method": {"name": "r²SCAN", "program": "dft", "known_error": "On magnetic metals in our tests, it missed measured formation enthalpies by 0.08 eV per atom and volumes by 2% on average. Its competing phases and elements may have used any of our builds. Put on one zero, their energies agreed within 0.13 meV per atom in nine of ten, but about one magnetic run in fifty ended in another state."}, "notes": ["A learned potential took the relaxation's first steps, and DFT finished it. No distortion of lower symmetry was looked for, except any that an order of spins or orbitals brings, so the crystal may be unstable against one.", "The hull is built from a list of measured and predicted phases of these elements, in the same method. Most of those were relaxed by a learned potential and then loosely by DFT, which in a few left the potential's cell as it was.", "In our tests the cohesive energies of 22 transition metals missed by 0.4 eV per atom on average, and a compound carries its elements' errors in proportion.", "The states at the Fermi level are averaged over about 0.1 eV.", "Our list of phases has no other structure of this formula, so none was compared.", "r²SCAN can give a metal moments that are too large, or that the real one lacks, and can choose the wrong order."], "structure": {"cell": {"a": 5.599, "b": 12.639, "c": 5.774}, "sites": [["Mg", "8j", 0.2236, 0.3395, 0], ["Mn", "4a", 0, 0, 0.25], ["Rh", "4b", 0.5, 0, 0.25], ["As", "8j", 0.231, 0.1283, 0]], "relaxed_in": "r²SCAN", "before_relaxation": {"source": "a calculated one from the Alexandria database", "space_group": "Ibam", "cell": {"a": 5.757, "b": 12.281, "c": 5.676}, "sites": [["Mg", "8j", 0.2335, 0.3417, 0], ["Mn", "4a", 0, 0, 0.25], ["Rh", "4b", 0.5, 0, 0.25], ["As", "8j", 0.2244, 0.1216, 0]]}}, "values": {"formation_energy_eV_per_atom": -0.593, "energy_above_hull_meV_per_atom": 74, "cohesive_energy_eV_per_atom": 3.56, "band_gap_eV": 0.0, "states_at_fermi_level_per_eV_per_atom": 0.51, "unenhanced_sommerfeld_coefficient_mJ_per_K2_per_mol_of_atoms": 1.21, "density_g_per_cm3": 5.79, "volume_Å3_per_atom": 17.02, "magnetic_order": "antiferromagnetic", "kind_of_order_is_decided_in_this_method": true, "net_moment_μB_per_formula_unit": 0.0, "dimensions_of_bonding": 3, "is_polar": false, "nearest_neighbours_Å": {"Mn–As": 2.53, "Rh–As": 2.64, "Mg–As": 2.67}, "neighbours": {"Mg": "5 As at 2.67 to 2.93 Å, 2 Rh at 2.79 Å and 2 Mn at 2.93 Å", "Mn": "4 As at 2.53 Å, 2 Rh at 2.80 Å, 2 Mn at 2.89 Å and 4 Mg at 2.93 Å [MnAs₄ tetrahedron, angles 100 to 118°]", "Rh": "4 As at 2.64 Å, 4 Mg at 2.79 Å, 2 Mn at 2.80 Å and 2 Rh at 2.89 Å [RhAs₄ tetrahedron, angles 104 to 114°]", "As": "2 Mn at 2.53 Å, 2 Rh at 2.64 Å and 5 Mg at 2.67 to 2.93 Å"}, "shortest_distances_of_other_pairs_Å": {"Mg–Mg": 3.6}, "lowest_mixture_of_other_formulas": [{"formula": "Mg3As2", "space_group": "Ia-3", "share_of_atoms": 0.409, "formation_energy_eV_per_atom": -0.794, "structure_is_from": "the Materials Project"}, {"formula": "MgMn2As2", "space_group": "P-3m1", "share_of_atoms": 0.226, "formation_energy_eV_per_atom": -0.556, "structure_is_from": "our own calculations"}, {"formula": "Mn5Rh6As", "space_group": "Immm", "share_of_atoms": 0.183, "formation_energy_eV_per_atom": -0.487, "structure_is_by_analogy": true}, {"formula": "Mg4Rh7As6", "space_group": "Im-3m", "share_of_atoms": 0.182, "formation_energy_eV_per_atom": -0.699, "structure_is_from": "the Materials Project"}], "energy_above_that_mixture_meV_per_atom": 74}, "notes_on_the_results": {"notes": ["Through its 5 As, Mg shares edges with 8 Mg, 2 Mn and 2 Rh, and corners with 4 Mg (Mg–As–Mg 161 to 163°), 6 Mn and 6 Rh. Through its 4 As, Mn shares edges with 4 Mg, 2 Mn and 2 Rh, and corners with 12 Mg and 4 Rh. Through its 4 As, Rh shares edges with 4 Mg, 2 Mn and 2 Rh, and corners with 12 Mg and 4 Mn.", "The formation energy is relative to hcp Mg, antiferromagnetic δ-Mn (lower in r²SCAN than its usual form), fcc Rh and black As (not its usual form)."]}, "run_times": {"relaxation_and_ground_state": ["The learned potential PET-OMat, first guess at the structure, which DFT may not use (12 atoms): 8 s on 4 vCPUs (AMD EPYC).", "r²SCAN single point (12 atoms, 48 k-points, spin-polarised): 13 s on 4 vCPUs (AMD EPYC).", "r²SCAN single point, 12 runs (spin-polarised): from 9 s (12 atoms, 240 k-points, light settings) to 52 s (24 atoms, 128 k-points, light settings) on 16 vCPUs, summing to 4.8 min.", "r²SCAN relaxation, 2 runs (spin-polarised): 28 s (12 atoms, 200 k-points, 7 steps) and 51 s (24 atoms, 98 k-points, 6 steps) on 16 vCPUs.", "r²SCAN single point with band energies (24 atoms, 240 k-points, bands at 164 k-points, spin-polarised): 1.9 min on 16 vCPUs (AMD EPYC).", "Together these used 2.2 vCPU-hours."]}}